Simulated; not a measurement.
{"formula": "Li2Ti6O13", "space_group": "C2/m", "property": "point defect", "of": {"defect": "Li on Ti's site", "site": ["Ti", "4i", 0.2295, 0, 0.7711]}, "method": {"name": "DD-RSH-CAM supercell at one k-point, with the atoms held where r²SCAN left them after a search in PBEsol, and corrected for its size", "program": "VASP 6.6.1, with our DFT code for the band gap and the permittivities, and pydefect 0.10.1 for the correction"}, "notes": ["Each charge's spin was chosen at a k-point that splits degenerate levels, and in PBEsol unless another came close there, so a higher one may be the true one. Only the nearest neighbours are listed, so longer bonds may be left out.", "The remaining notes are on the crystal's structure and ground state.", "In a wide-gap oxide of Ti, V, Nb, Ta, Mo or W, the gap in r²SCAN is typically 0 to 15% below the measured edge of absorption, by our tests."], "caution": "Some of these results are doubtful; see the notes after them.", "structure": {"cell": {"a": 15.377, "b": 3.743, "c": 9.163, "beta": 99.5}, "sites": [["Li", "4i", 0.049, 0, 0.7527], ["Ti", "4i", 0.115, 0, 0.0939], ["Ti", "4i", 0.167, 0, 0.4354], ["Ti", "4i", 0.2295, 0, 0.7711], ["O", "2a", 0, 0, 0], ["O", "4i", 0.0736, 0, 0.2879], ["O", "4i", 0.1292, 0, 0.6129], ["O", "4i", 0.1584, 0, 0.9049], ["O", "4i", 0.2389, 0, 0.2432], ["O", "4i", 0.2958, 0, 0.5725], ["O", "4i", 0.3531, 0, 0.8878]], "relaxed_in": "r²SCAN", "starting_structure": "a measured one from the Crystallography Open Database"}, "values": {"host_band_gap_eV": 6.12, "stable_charges": null, "transition_levels": [{"charges": "+3/0", "above_valence_band_eV": null, "below_conduction_band_eV": null}, {"charges": "0/-3", "above_valence_band_eV": null, "below_conduction_band_eV": null}]}, "ground_state": {"method": "r²SCAN", "program": "our DFT code", "energy_above_hull_meV_per_atom": 27, "magnetic_order": "none"}, "notes_on_the_results": {"notes": ["Charges from +3 to −3 were calculated, in a supercell of 63 atoms whose images lie 9.5 Å apart. There, at one mean-value k-point, away from Γ, VASP relaxed 28 defect structures with PBEsol, and then, with r²SCAN, the best at each charge that the defect held. A relaxation stops, often at its first step in the second functional, once it is predicted to gain under 4 meV more in the first or 8 meV in the second, and that gain is counted. One that runs out of steps may have up to 50 meV left. The size correction (after Kumagai and Oba) uses a static permittivity of 15 to 43 by axis. Of three sites it is on the one that is lowest at a charge of −3, by 0.27 and 0.47 eV in PBEsol. Its other charges were started only there, and on another site its levels may differ.", "VASP then ran DD-RSH-CAM on seven of the defect's structures and on the perfect cell, with the atoms held. Those are the states that were stable in r²SCAN or might become so, and the hybrid hasn't tested any other charge. The valence-band top is the perfect cell's highest level, moved by r²SCAN's step from its k-point to the true top, and the gap of 6.1 eV is DD-RSH-CAM's by our DFT code. DD-RSH-CAM's share of exact exchange falls from 100% at short range to 22% at long range, which is the inverse of the crystal's electronic permittivity, and is half way between at 0.4 Å. Where a band edge is made of d levels whose shell isn't full, DD-RSH-CAM's gap can be far too wide: by 1 to 3 eV in the monoxides from MnO to NiO (Liu et al., 2020, J. Phys.: Condens. Matter 32, 015502). In our tests it is 0.7 eV too wide in TiO₂, whose shell is empty, and in LiCoO₂, whose cobalt has no moment, it is 6.5 eV where HSE06 gives 4.2.", "The study in r²SCAN has these doubts. The closed shell at a charge of +1 came out unstable beside a stable open one, from whose structure it wasn't started. So a lower form or spin of it may have been missed, and its energy and levels aren't settled. The closed shell at a charge of −1 came out unstable beside a stable open one, from whose structure it wasn't started. So a lower form or spin of it may have been missed, and its energy and levels aren't settled. The hybrid ran only on its structures, so a level beside a charge of +1 and −1 isn't settled here either.", "As the Fermi level rises through the gap, the defect's charge seems to go from +3 to 0, then −3. (+3/0) isn't settled, and came out 1.92 eV above the valence-band top and 4.20 eV below the conduction-band bottom. It takes more than one electron at once (negative U), and there the charge +2 lies 0.20 eV higher and +1 lies 0.32 eV higher. (0/−3) isn't settled, and came out 2.85 eV above the valence-band top and 3.27 eV below the conduction-band bottom. It takes more than one electron at once (negative U), and there the charge −1 lies 0.25 eV higher and −2 lies 0.00 eV higher.", "Counting from the valence-band top, the study from r²SCAN's energies, in HSE06's gap of 4.6 eV, has (+3/0) at 0.99 eV; (0/−3) at 1.80 eV. That puts (+3/0) 3.64 eV and (0/−3) 2.83 eV below HSE06's conduction-band bottom. Not all of that study's levels are settled.", "At a charge of −3, it has 4 O at 1.90 to 2.14 Å, where Ti had 5 O at 1.77 to 2.02 Å (of which 1 O is now 2.31 Å away). At a charge of 0, with one unpaired electron and 94% of the atoms' spin on two O, it has 5 O at 1.89 to 2.29 Å, where Ti had 5 O at 1.77 to 2.02 Å (of which 1 O is now 2.94 Å away), and lies 0.4 Å off the site, and one O atom has moved 2.5 Å off its site, and two O have formed a bond of 1.34 Å. At a charge of +3, with two unpaired electrons and 64% of the atoms' spin on two O, it has 4 O at 1.81 to 1.95 Å, where Ti had 5 O at 1.77 to 2.02 Å (of which 2 O are now 2.21 to 2.40 Å away), and lies 0.5 Å off the site, and one O atom has moved 2.2 Å off its site, and two O have formed a bond of 1.35 Å.", "At a charge of +3, DD-RSH-CAM leaves a force of 2.5 eV/Å, net of any in the perfect cell, on an atom, so that state might gain up to some tenths of an eV by relaxing."], "on_the_method": {"known_error": "This sort of defect wasn't checked systematically, but donors' levels deeper than 0.1 eV were 0.4 eV from measured ones on average, and anion vacancies' 0.2 eV."}}, "run_times": {"this_property": ["Our DFT code, r²SCAN DFPT permittivity and Born charges with their ground state (21 atoms, 36 k-points, further k-points of its own for the field's response): 22 s on 16 vCPUs (AMD EPYC).", "Our DFT code, RPA@r²SCAN dielectric matrix at one q-point with its ground state (21 atoms, 3 k-points, 1,085 empty bands, 150 eV screening cutoff): 23 s on 16 vCPUs (Intel Xeon).", "Our DFT code, DD-RSH-CAM single point (21 atoms, 25 k-points): 71 s on 16 vCPUs (Intel Xeon).", "Our DFT code, DD-RSH-CAM's screened stand-in single point with band energies (21 atoms, 25 k-points, bands at 5 k-points): 3.1 min on 16 vCPUs (Intel Xeon).", "Our DFT code, r²SCAN single point (21 atoms, 36 k-points): 12 s on 4 vCPUs (Intel Xeon).", "Our DFT code, HSE06 single point with band energies (21 atoms, 25 k-points, bands at 5 k-points): 92 s on 16 vCPUs (Intel Xeon).", "Our DFT code, r²SCAN single point with band energies (21 atoms, 80 k-points, bands at 4 k-points): 22 s on 4 vCPUs (Intel Xeon).", "Our DFT code, r²SCAN DFPT Γ-point phonons, permittivity and Born charges with their ground state (21 atoms, 36 k-points, further k-points of its own for the field's response): 48 s on 16 vCPUs (AMD EPYC).", "pydefect, finite-size charge corrections, 37 runs: 1 to 5 s each on 4 vCPUs, summing to 1.7 min.", "Its runs, timed or not, include those on the perfect crystal, and the semilocal search for the defect's structures."]}}